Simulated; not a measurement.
{"material": "amorphous Ti₃₀Si₂₄Zr₂₄Ge₂₂ oxide", "family": "optical oxide films and glasses", "design": {"base": "Ti", "second": "Si", "second_percent": 24, "third": "Zr", "third_percent": 24, "fourth": "Ge", "fourth_percent": 22}, "nominal_atomic_percent": {"Ge": 7.33, "O": 66.67, "Si": 8.0, "Ti": 10.0, "Zr": 8.0}, "method": "One cell of this glass, which learned potentials quenched from the melt and DFT then relaxed. One cell's values scatter about the glass's. Springs kept the hot anions from pairing. So fast a quench leaves more disorder than a real glass has, and the composition may really crystallise or unmix. VASP then calculated the cells in r²SCAN+rVV10 at one k-point, without spin. A cell counts as relaxed if no force is over 0.15 eV/Å. A learned potential proposes how the ions follow a strain or a field, and directions in which it slides are pinned. That can leave one cell's modulus a fifth too high. The moduli are Voigt's averages, an upper bound. Neighbours are counted within 1.32 times the cation's usual distance to its three nearest anions, and their means are over the cations. The mean bond length averages each kind of bond's median. The formation energy is from the elements' crystals and molecules, whose runs had their own cutoff and k-meshes, with no correction. The electrons' responses are plain r²SCAN's. The spectrum is of independent electrons on a finer mesh, with the empty bands raised by HSE06's shift. Tauc's line is fitted where α is 30,000 to 200,000 per cm, and no gap is given where it ends well below the cells' lowest transitions. The index is at 633 nm, from ε∞ in a finite field, with that spectrum's dispersion.", "check_against_measurements": {"summary": "Against measurements on dense films and bulk glasses of oxides and oxynitrides, this method's mean error, and its root-mean-square error in a change, were: density 1% low and 5% (45 cases); Young's modulus 18% low and 21% (29 cases); index 1% high and 3% (34 cases); dielectric constant κ 3% low and 37% (76 cases); Tauc gap 13% low and 23% (31 cases, and 1 with no value). Over amorphous materials of all sorts, they were 1% high and 2% for 50 bond lengths, and 1% high and 13% for 53 coordination numbers. No formation energy or thermal conductivity was compared.", "properties": {"density": {"bar": "met", "least_change_taken_as_resolved": "12%"}, "Young's modulus": {"bar": "missed, with an error in a change of 21% (23% among films), against a bar of 11% and 64% for predicting no change", "least_change_taken_as_resolved": "26%"}, "refractive index": {"bar": "missed, with an error in a change of 4.1% among films, against a bar of 3.5% and 19% for predicting no change", "least_change_taken_as_resolved": "7%"}, "dielectric constant κ": {"bar": "missed, with an error in a change of 37% (45% among films), against a bar of 15% and 90% for predicting no change", "least_change_taken_as_resolved": "57%"}, "Tauc gap": {"bar": "missed, with an error in a change of 23%, against a bar of 9% and 39% for predicting no change", "least_change_taken_as_resolved": "26%"}, "mean bond length": {"bar": "missed, with an error in a change of 2.7% among films, against a bar of 2% and 22% for predicting no change", "least_change_taken_as_resolved": "4%"}, "mean coordination number": {"bar": "missed, with an error in a change of 13% (15% among films), against a bar of 10% and 69% for predicting no change", "least_change_taken_as_resolved": "17%"}}}, "atoms_in_the_cell": {"Ge": 7, "O": 66, "Si": 8, "Ti": 10, "Zr": 8}, "density_g_per_cm3": 4.074, "youngs_modulus_gpa": 101.044, "mean_coordination": 5.061, "mean_bond_length_angstrom": 1.91, "formation_energy_ev_per_atom": -2.935, "static_dielectric_constant": 14.202, "refractive_index": 1.98, "tauc_gap_ev": 4.442, "bulk_modulus_gpa": 74.568, "shear_modulus_gpa": 39.651, "electronic_dielectric_constant": 3.781, "hse06_gap_between_levels_at_gamma_ev": 4.143, "failures": [], "structure_from_the_learned_potential": {"cubic_cell_side_angstrom": 10.803, "positions_angstrom": {"Ge": [[7.491, 6.193, 7.311], [2.058, 8.048, 4.982], [9.432, 1.041, 3.177], [2.902, 0.54, 9.122], [5.785, 5.694, 2.735], [4.376, 1.193, 2.689], [10.589, 7.336, 7.267]], "O": [[2.91, 1.343, 1.817], [7.043, 2.174, 8.2], [2.858, 7.694, 9.693], [10.55, 6.225, 2.086], [3.958, 5.107, 10.793], [2.073, 4.155, 2.02], [6.677, 4.477, 3.657], [1.928, 3.971, 6.037], [0.072, 6.067, 8.393], [3.87, 10.416, 10.229], [7.488, 8.709, 6.625], [5.663, 10.563, 6.763], [4.256, 6.83, 7.163], [9.679, 8.906, 2.046], [6.601, 6.199, 1.325], [7.582, 1.235, 10.757], [3.837, 8.525, 5.092], [0.624, 4.882, 4.122], [8.393, 0.267, 7.218], [7.742, 4.442, 7.578], [5.198, 4.279, 8.236], [0.192, 7.838, 0.067], [2.899, 6.262, 4.673], [0.867, 3.485, 8.654], [10.43, 9.03, 7.608], [4.657, 4.42, 5.42], [5.524, 0.847, 1.467], [4.412, 10.745, 3.927], [8.751, 6.621, 3.887], [1.048, 7.142, 6.098], [1.205, 8.114, 3.46], [10.766, 0.421, 2.202], [9.631, 1.979, 8.803], [1.822, 2.574, 4.026], [0.276, 2.54, 0.258], [4.155, 5.072, 2.582], [1.605, 9.823, 5.436], [3.509, 2.152, 8.902], [9.199, 0.726, 4.874], [9.513, 3.684, 5.491], [0.89, 5.254, 10.608], [2.292, 6.658, 1.376], [1.178, 0.839, 9.354], [5.388, 7.017, 3.772], [7.053, 4.091, 10.119], [2.888, 10.332, 7.719], [5.16, 7.86, 10.477], [6.629, 6.445, 5.797], [10.193, 2.679, 3.248], [8.739, 4.327, 1.692], [7.145, 9.621, 0.956], [6.567, 6.803, 8.655], [4.305, 8.822, 1.956], [9.039, 6.725, 6.652], [9.663, 10.368, 10.228], [7.165, 9.827, 8.965], [4.812, 2.635, 3.558], [8.498, 6.759, 10.478], [1.784, 9.666, 0.786], [7.849, 0.939, 2.533], [0.242, 1.533, 6.396], [9.617, 8.832, 4.845], [6.8, 2.608, 5.434], [3.718, 1.847, 6.176], [6.859, 9.047, 3.944], [2.659, 5.181, 8.464]], "Si": [[5.736, 3.452, 4.584], [7.042, 0.402, 1.235], [0.301, 2.201, 9.494], [6.661, 3.683, 8.617], [0.734, 6.527, 0.809], [1.15, 5.056, 9.015], [3.108, 5.228, 1.316], [7.055, 10.061, 7.336]], "Ti": [[7.912, 5.246, 0.406], [8.484, 0.582, 9.37], [5.013, 8.923, 3.514], [3.373, 8.857, 0.206], [0.004, 9.568, 0.691], [10.235, 7.813, 3.268], [0.527, 2.972, 5.34], [7.866, 8.002, 4.984], [2.374, 4.535, 4.099], [4.639, 6.423, 5.555]], "Zr": [[1.17, 2.207, 2.007], [7.061, 8.223, 10.349], [4.319, 6.402, 9.21], [9.484, 4.751, 3.461], [3.486, 3.419, 7.398], [3.785, 10.725, 6.044], [10.543, 10.324, 6.074], [8.399, 2.316, 6.559]]}}, "structure_relaxed_by_dft": {"cubic_cell_side_angstrom": 10.691, "positions_angstrom": {"Ge": [[7.466, 6.022, 7.212], [2.066, 7.97, 4.892], [9.427, 1.027, 3.078], [2.819, 0.546, 9.251], [6.021, 5.888, 2.663], [4.224, 1.228, 2.697], [10.474, 7.185, 7.152]], "O": [[2.994, 1.519, 1.538], [6.899, 2.025, 8.125], [2.852, 7.643, 9.506], [10.432, 6.246, 2.012], [3.935, 5.053, 10.629], [2.261, 4.245, 2.103], [6.742, 4.528, 3.572], [1.849, 3.904, 5.999], [0.004, 5.868, 8.241], [3.945, 10.273, 10.161], [7.25, 8.439, 6.522], [5.466, 10.327, 6.787], [4.217, 6.782, 7.008], [9.655, 9.003, 1.986], [6.84, 6.251, 1.192], [6.974, 0.997, 10.596], [3.865, 8.467, 4.999], [0.575, 4.866, 4.093], [8.216, 0.155, 7.102], [7.725, 4.27, 7.566], [5.148, 4.186, 8.092], [0.195, 7.879, 10.687], [2.9, 6.266, 4.501], [0.875, 3.356, 8.633], [10.213, 8.858, 7.563], [4.529, 4.41, 5.18], [5.494, 0.179, 2.056], [3.913, 0.029, 3.943], [8.534, 6.634, 3.674], [1.142, 7.053, 6.087], [1.165, 8.089, 3.407], [0.147, 0.505, 2.135], [9.427, 1.93, 8.759], [1.851, 2.541, 3.944], [0.015, 2.746, 0.351], [4.382, 5.401, 2.471], [1.554, 9.705, 5.437], [3.414, 2.151, 8.949], [9.074, 0.689, 4.751], [9.366, 3.64, 5.42], [0.898, 5.247, 10.494], [2.313, 6.716, 1.283], [1.109, 0.846, 9.75], [5.784, 7.224, 3.777], [6.928, 3.916, 10.074], [2.566, 10.371, 7.766], [5.143, 7.692, 10.38], [6.542, 6.145, 5.733], [10.15, 2.677, 3.254], [8.703, 4.211, 1.703], [7.178, 9.28, 1.027], [6.51, 6.623, 8.552], [4.236, 8.516, 2.003], [8.967, 6.544, 6.456], [9.394, 10.389, 10.212], [7.079, 9.557, 8.876], [4.936, 2.684, 3.284], [8.596, 6.482, 10.127], [1.875, 9.561, 0.835], [7.936, 0.997, 2.25], [0.102, 1.521, 6.358], [9.457, 8.706, 4.795], [6.692, 2.634, 5.359], [3.672, 1.817, 6.14], [6.818, 9.355, 4.008], [2.615, 5.125, 8.33]], "Si": [[5.713, 3.51, 4.433], [6.944, 0.158, 1.292], [0.156, 2.187, 9.537], [6.568, 3.548, 8.553], [0.738, 6.56, 0.749], [1.126, 4.956, 8.917], [3.226, 5.336, 1.327], [6.895, 9.809, 7.26]], "Ti": [[8.008, 5.05, 0.302], [8.155, 0.558, 9.297], [4.994, 9.141, 3.399], [3.397, 8.675, 0.212], [0.105, 9.629, 0.617], [10.095, 7.816, 3.172], [0.465, 2.903, 5.245], [7.592, 7.946, 4.789], [2.331, 4.52, 4.158], [4.653, 6.45, 5.41]], "Zr": [[1.224, 2.341, 1.912], [7.086, 7.923, 10.265], [4.298, 6.315, 9.048], [9.305, 4.729, 3.484], [3.403, 3.326, 7.381], [3.583, 10.565, 6.098], [10.34, 10.156, 6.035], [8.291, 2.237, 6.479]]}}, "run_times": ["melt and quench on the learned potential PET-MAD-S 1.6 (with VASP's single points, to correct its pressure), 6 runs (99 to 102 atoms): 7,425 to 14,618 s each on 4 vCPUs (AMD EPYC).", "r²SCAN+rVV10 relaxation in VASP, 6 runs (99 to 102 atoms): 969 to 3,484 s each on 16 vCPUs (AMD EPYC, Intel Xeon).", "r²SCAN response to a field in VASP, 4 runs (99 to 102 atoms): 1,648 to 2,562 s each on 16 vCPUs (AMD EPYC).", "r²SCAN+rVV10 force constants in VASP, 4 runs (99 to 102 atoms): 940 to 1,329 s each on 16 vCPUs (AMD EPYC, Intel Xeon).", "r²SCAN+rVV10 elastic constants in VASP, 6 runs (99 to 102 atoms): 2,009 to 2,480 s each on 16 vCPUs (AMD EPYC).", "HSE06 levels in VASP, 4 runs (99 to 102 atoms): 210 to 455 s each on 16 vCPUs (AMD EPYC, Intel Xeon).", "r²SCAN optical spectrum in VASP, 4 runs (99 to 102 atoms): 835 to 1,113 s each on 16 vCPUs (AMD EPYC).", "r²SCAN response to a field in VASP (again, by damped steps, as the Born charges had missed their sum rule) (99 atoms): 1,720 s on 16 vCPUs (Intel Xeon)."]}